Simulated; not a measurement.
{"formula": "KLiPbF4", "space_group": "P2_1/m", "property": "band gap", "method": {"name": "HSE06, without phonons or spin–orbit coupling, but for the values that name the coupling", "program": "dft", "known_error": "In our tests on ten halides of Tl or Pb, HSE06 without spin–orbit coupling missed the measured gap by 0.3 eV on average, either way."}, "notes": ["HSE06's band edges were sought on its k-mesh, at points where the ground state's bands lie at or near their edges, and where its own levels pointed to a narrower gap. So a place that symmetry doesn't fix is usually taken from those bands, and is only rough.", "The change that spin–orbit coupling makes to the gap is from HSE06 made self-consistent with it.", "In our tests on five halides of Tl or Pb, HSE06's gap with the coupling was 0.4 to 1.0 eV narrower than the measured one.", "Coordinates of k are in the reciprocal axes of the conventional cell."], "structure": {"cell": {"a": 5.818, "b": 5.633, "c": 7.275, "beta": 108.86}, "sites": [["K", "2e", 0.2147, 0.25, 0.4354], ["Li", "2e", 0.7315, 0.25, 0.797], ["Pb", "2e", 0.2791, 0.25, 0.9548], ["F", "2e", 0.9255, 0.25, 0.0579], ["F", "2e", 0.9344, 0.25, 0.6557], ["F", "4f", 0.476, 0.5046, 0.2308]], "relaxed_in": "r²SCAN", "starting_structure": "a calculated one from the Alexandria database"}, "values": {"band_gap_eV": 5.74, "gap_type": "indirect, but nearly direct", "valence_top_at": "zone-boundary point k = (0.5, 0.5, 0)", "conduction_bottom_at": "near k = (0.5, 0.35, −0.01)", "least_direct_gap_eV": 5.75, "least_direct_gap_at": "near k = (0.5, 0.37, 0)", "band_gap_with_spin_orbit_eV": 5.35, "least_direct_gap_with_spin_orbit_eV": 5.37}, "ground_state": {"method": "r²SCAN", "program": "dft", "energy_above_hull_meV_per_atom": 62, "band_gap_eV": 4.87, "band_gap_with_spin_orbit_eV": 4.47, "magnetic_order": "none"}, "notes_on_the_results": {"notes": ["At their nearest, the two edges' k-points lie 0.16 Å⁻¹ apart."]}, "run_times": {"this_property": ["HSE06 single point with band energies, 2 runs (14 atoms): 13 s (3×3×3 k-mesh, bands at 5 k-points) and 28 s (24 k-points, bands at 7 k-points) on 16 vCPUs (Intel Xeon).", "HSE06+SOC single point with band energies (14 atoms, 3×3×3 k-mesh, bands at 5 k-points): 3.8 min on 16 vCPUs (Intel Xeon).", "Together these used 72 vCPU-minutes."]}}